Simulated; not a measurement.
{"material": "amorphous Ta₈₄Si₁₆ oxide", "nominal_atomic_percent": {"O": 70.76, "Si": 4.68, "Ta": 24.56}, "how_its_cells_were_made": "The learned potential PET-MAD-S 1.6 cooled 6 melts of about 98 atoms (starting temperature 4100 to 4400 K) at 90 to 98 K/ps, with its pressure corrected to DFT's, to 45% of their starting temperature, and then to 300 K in a few ps. VASP, in r²SCAN+rVV10 without spin, then relaxed each glass's atoms and volume at 0 K. Springs kept the hot anions from pairing. So fast a quench leaves more disorder than a real glass has, and the composition may really crystallise or unmix.", "cells": 6, "density": {"method": "The volume that VASP's r²SCAN+rVV10 gave after the learned potential's quench.", "known_error": "It was 4% from the measured density (root mean square) in 45 oxide glasses and dense films.", "g_per_cm3": 6.43}, "thermal_conductivity": {"method": "Calculated by the harmonic theory of Allen and Feldman, in r²SCAN+rVV10 without spin, by our plane-wave PAW DFT code. That relaxed each cell's atoms again at its volume, to 0.003 eV/Å, and found its force constants by perturbation theory, at 500 eV and Γ. They were interpolated to 4×4×4 wavevectors, with the long-ranged forces of the Born charges. A mode's diffusivity sums its couplings to the others by the heat flux, and we gave that sum's delta function a Gaussian's standard deviation of 1.1 to 1.2 meV, which is four spacings of the lower half of the modes. The modes have Bose–Einstein statistics, and the structure is frozen at every temperature. Anharmonicity, the long free paths of sound waves, any electrons' heat and a film's interfaces are left out.", "known_error": "It usually reads low, and it failed its check on films. For about 55 bulk oxide glasses at room temperature, it gave a median 0.8 of the measured value, and 0.65 to 1.1 for eight in ten. About a quarter of those were measured as diffusivities, which we multiplied by our own heat capacities. For 19 oxide and nitride films the median was 0.8 too, but that range was 0.5 to 1.6, and it predicted the changes between one laboratory's films no better than assuming none. In–Zn and In–Ga–Zn oxides read 0.45 to 0.75, and no oxide of Hf or Zr could be checked. Other temperatures are nearly unchecked, and the cold values can be much lower still, as Si₃N₄'s was at 100 K.", "numerical_tests": "In tests on three to fourteen oxide cells each, other k-points, a higher cutoff or HSE06 moved the value at 300 K by under 2%. Twice the atoms moved Al₂O₃'s by 2%, and SiO₂'s by −1 ± 8%. VASP's force constants, with our own sum, agreed within 3% in two cells.", "cautions": ["Some of these results are doubtful; see the notes after them."], "at_300_k_w_per_m_k": 0.62, "its_standard_error_over_the_cells": 0.02, "by_cell_at_300_k_w_per_m_k": {"1": 0.558, "2": 0.583, "3": 0.624, "4": 0.638, "5": 0.682, "6": 0.638}, "thermal_diffusivity_at_300_k_mm2_per_s": 0.307, "by_temperature_w_per_m_k": {"100 K": 0.338, "150 K": 0.446, "200 K": 0.522, "250 K": 0.578, "300 K": 0.62, "400 K": 0.679, "500 K": 0.715, "600 K": 0.738}, "notes_on_the_results": {"cautions": ["In cells 1, 2 and 6, some interpolated modes away from Γ are imaginary, and are left out.", "In cell 6, halving or doubling the Gaussian changes the value at 100 K by 11%."]}}, "minimum_thermal_conductivity": {"method": "Cahill and Pohl's formula, for comparison, with the speeds of sound from Voigt's averages of VASP's r²SCAN+rVV10 elastic constants. For those a learned potential proposed how the ions follow a strain.", "known_error": "For about 75 oxides and nitrides, the value at 300 K was a median 1.0 times the measured one, and 0.7 to 1.6 for eight in ten. Such cells' Young's moduli average about a fifth under the measured ones, so the speeds are probably a tenth low.", "longitudinal_and_transverse_speeds_km_per_s": [3.87, 2.21], "at_300_k_w_per_m_k": 0.72, "at_high_temperature_w_per_m_k": 0.77}, "thermodynamics": {"method": "Our harmonic sums over the same r²SCAN+rVV10 modes of our DFT code, at constant volume.", "known_error": "They weren't checked against measurements. They leave out anharmonicity, expansion, the glass transition and the configurational entropy.", "heat_capacity_j_per_g_k": {"100 K": 0.136, "150 K": 0.199, "200 K": 0.248, "250 K": 0.285, "300 K": 0.314, "400 K": 0.354, "500 K": 0.378, "600 K": 0.393}, "vibrational_entropy_at_300_k_j_per_k_and_mole_of_atoms": 19.8, "zero_point_energy_mev_per_atom": 76.1}, "vibrations": {"method": "Our sums over the same harmonic r²SCAN+rVV10 modes and Allen–Feldman diffusivities of our DFT code, with the cells pooled. A participation ratio is 1 where all atoms share a mode's energy equally.", "known_error": "They weren't checked against measurements. In four cells of various glasses, VASP's wavenumbers agreed within about 5 cm⁻¹ (root mean square). So small a cell describes the lowest band poorly, and overstates a localised mode's participation ratio.", "columns": ["per cent of the modes", "their mean diffusivity in mm²/s", "per cent of the conductivity at 300 K", "their mean participation ratio at Γ", "per cent of the infrared intensity at Γ, by the Born charges of every cell"], "by_wavenumber_per_cm": {"0 to 100": [11.1, 0.525, 26.1, 0.26, 0.6], "100 to 200": [16.7, 0.341, 24.8, 0.36, 3.4], "200 to 300": [15.8, 0.302, 19.2, 0.4, 10.1], "300 to 400": [14.1, 0.263, 13.4, 0.36, 10.1], "400 to 500": [10.7, 0.152, 5.2, 0.22, 8.6], "500 to 600": [6.6, 0.119, 2.0, 0.13, 10.9], "600 to 700": [7.5, 0.201, 3.2, 0.17, 23.5], "700 to 800": [5.0, 0.279, 2.4, 0.17, 15.3], "800 to 900": [4.0, 0.368, 2.0, 0.22, 8.0], "900 to 1000": [4.6, 0.262, 1.2, 0.17, 4.5], "1000 to 1100": [3.5, 0.15, 0.4, 0.1, 4.2], "1100 to 1200": [0.5, 0.083, 0.0, 0.04, 0.8]}}, "dielectric_response": {"method": "Perturbation theory in r²SCAN+rVV10 by our DFT code, on a shifted 2×2×2 mesh, with the ions' part from the harmonic modes at Γ. One soft mode can dominate that part in a cell, so these are medians over every cell.", "known_error": "These weren't themselves checked against measurements. In 356 oxide cells both constants were a median 2% above those of a method in VASP, whose static constant erred by about 25% against measured oxides. That one was 1.6 to 1.8 times too high for five of nine films with much La or Zr, and only 0.4 to 0.6 of the four highest measured constants, those of Nb₂O₅, SrTa₂O₆, LaLuO₃ and a bismuth borate.", "electronic_dielectric_constant": 3.75, "static_dielectric_constant": 14.9, "mean_born_charges_e": {"O": -2.36, "Si": 4.03, "Ta": 6.01}}, "run_times": ["r²SCAN+rVV10 relaxation, perturbation theory with a field and Allen–Feldman sums in our DFT code, 6 runs (96 to 99 atoms): 561 to 636 s each on 16 vCPUs (AMD EPYC)."]}